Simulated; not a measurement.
{"formula": "Y3RuO7", "space_group": "C222_1", "property": "band gap", "method": {"name": "HSE06, without phonons or spin–orbit coupling", "program": "dft", "known_error": "In our one test on a magnet of a 4d or 5d metal HSE06's gap was about 2 eV wider than the measured one, and in 44 magnetic insulators of 3d metals it missed by 0.7 eV on average."}, "notes": ["Coordinates of k are in the reciprocal axes of the conventional cell.", "The remaining notes are on the crystal's structure and ground state.", "r²SCAN can choose the wrong magnetic order, or give one to a crystal that really has none."], "caution": "The crystal's structure or ground state is in some doubt; see the notes after the results.", "values": {"band_gap_eV": 2.33, "gap_type": "indirect", "valence_top_at": "zone-boundary point k = (0.5, 0.5, 0)", "conduction_bottom_at": "Γ", "least_direct_gap_eV": 2.45, "least_direct_gap_at": "zone-boundary point k = (0.5, 0.5, 0)"}, "structure": {"cell": {"a": 7.414, "b": 10.412, "c": 7.361}, "sites": [["Y", "4a", 0.0211, 0, 0], ["Y", "8c", 0.2329, 0.2682, 0.7542], ["Ru", "4a", 0.5002, 0, 0], ["O", "4b", 0, 0.1301, 0.25], ["O", "4b", 0, 0.5664, 0.25], ["O", "4b", 0, 0.8622, 0.25], ["O", "8c", 0.187, 0.3752, 0.0341], ["O", "8c", 0.2, 0.3773, 0.4739]], "relaxed_in": "r²SCAN", "starting_structure": "a calculated one from the Alexandria database"}, "ground_state": {"method": "r²SCAN", "program": "dft", "energy_above_hull_meV_per_atom": 0, "band_gap_eV": 1.09, "magnetic_order": "antiferromagnetic"}, "notes_on_the_results": {"notes": ["The remaining notes are on the crystal's structure and ground state.", "The ground state leaves out spin–orbit coupling, which is strong on Ru, and can change or remove the moments, and with them the order and any gap."]}, "run_times": {"this_property": ["HSE06 single point with band energies (22 atoms, 36 k-points, bands at 2 k-points, spin-polarised): 3.7 min on 16 vCPUs (Intel Xeon)."]}}